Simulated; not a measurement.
{"formula": "SbOF3", "space_group": "P4_2/mnm", "property": "refractive index and optical absorption", "method": {"name": "r²SCAN+rVV10 by independent particles, moved to HSE06's gap, without excitons, local fields, phonons or spin–orbit coupling", "program": "dft", "known_error": "In our tests on 54 crystals with direct gaps over 1.2 eV, it missed the refractive index measured below the gap by 3% on average, while Abbe numbers were about a quarter too high, and absorption near the edge was often only half the measured."}, "notes": ["Local fields would lower the index and the absorption most for light polarised perpendicular to its chains. If p, d or f levels of Sb form a band edge, spin–orbit coupling mixes them, which can brighten a weak or forbidden transition, though not one that parity forbids, and can shrink the spread between polarisations.", "The remaining notes are on the crystal's structure and ground state.", "The gap of a halide in r²SCAN+rVV10 is typically 25 to 35% too narrow, by our tests."], "caution": "The crystal's structure or ground state is in some doubt; see the notes after the results.", "values": {"refractive_index_at_long_wavelengths": 1.6, "electronic_permittivity": 2.57, "refractive_index_at_589_nm": 1.62, "refractive_index_at_589_nm_by_polarisation": {"across c": 1.6, "along c": 1.67}, "birefringence_at_long_wavelengths": 0.076, "birefringence_at_589_nm": 0.079, "abbe_number": 47, "onset_of_direct_absorption_at_1_per_μm_eV": 4.45, "onset_above_band_gap_eV": 0.3, "onset_of_direct_absorption_at_10_per_μm_eV": 6.03, "direct_absorption_at_589_nm_per_μm": 0, "efficiency_of_an_ideal_solar_cell_0.5_μm_thick_by_direct_absorption_percent": 0.0}, "structure": {"cell": {"a": 8.369, "c": 3.716}, "sites": [["Sb", "4f", 0.1426, 0.1426, 0], ["O", "4g", 0.3789, 0.6211, 0], ["F", "4g", 0.1032, 0.8968, 0], ["F", "8i", 0.124, 0.3638, 0]], "relaxed_in": "r²SCAN+rVV10", "starting_structure": "a calculated one from the Materials Project"}, "ground_state": {"method": "r²SCAN+rVV10", "program": "dft", "energy_above_hull_meV_per_atom": 52, "magnetic_order": "none"}, "notes_on_the_results": {"notes": ["Every transition is moved up by 1.19 eV, which makes the least direct gap 4.39 eV, as in HSE06. The band gap in HSE06 is 4.15 eV, and without phonons nothing is absorbed between the two.", "The transition across r²SCAN+rVV10's least direct gap, at Γ, is weak: its Kane energy 2|p|²/m is 0.46 eV, as a mean over polarisations (0.69 across c and 0.00 along c). That is summed over the 2 transitions within about 0.03 eV of the lowest. The first transition at that point whose mean Kane energy is 1 eV or more lies 1.06 eV higher.", "Some polarisation reaches 1 per μm at 4.42 eV, and at 5.40 eV all of them do, a spread of 0.98 eV. By axis, it is first reached at 4.42 eV across c and 5.40 eV along c.", "Up to 11 eV, the mean ε₂, smoothed by 0.1 eV, has peaks of 0.78 at 6.7 eV, 0.97 at 7.5 eV, 1.0 at 8.6 eV and 2.5 at 10.3 eV.", "The onsets share the error of HSE06's gap. In our tests on crystals other than halides to which it gave 4 to 6 eV, HSE06 missed 14 measured band gaps by 0.4 eV on average, nearly always too narrow, and 28 edges of absorption by as much, either way.", "The remaining notes are on the crystal's structure and ground state.", "The crystal's relaxation began in space group P-42_1m with 20 atoms in the primitive cell, and ended within 0.03 Å of the higher symmetry of space group P4_2/mnm.", "Another structure of this formula, one built by analogy with a form of IOF₃, in space group P2_12_12_1, whose strongest bonds, judged by their lengths, form a three-dimensional network, lies 46 meV per atom below the crystal."]}, "run_times": {"this_property": ["HSE06 single point (20 atoms, 32 k-points): 15 s on 16 vCPUs (AMD EPYC).", "r²SCAN+rVV10 single point with independent-particle optics (20 atoms, 72 k-points, 36-point k-mesh for the optics, 142 bands, k·p interpolation between the k-points): 88 s on 4 vCPUs (Intel Xeon).", "r²SCAN+rVV10 single point with independent-particle optics (20 atoms, 72 k-points, 1 k-point for the optics, 31 empty bands): 42 s on 4 vCPUs (Intel Xeon).", "Together these used 13 vCPU-minutes."]}}